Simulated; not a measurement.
{"formula": "Ga3AlN4", "space_group": "Cm", "property": "barrier to an ion's migration", "of": {"ion": "Al", "charge": 3, "mechanism": "vacancy", "path": "the easiest"}, "method": {"name": "a search for hops in the learned potential PET-MAD, which gave no path to be calculated in r²SCAN", "program": "UPET 0.3.1 and ASE 3.30", "known_error": "Ions with a charge of over 2, whose supercells err more, weren't tested against measurements, but plain r²SCAN missed 15 measured barriers of other vacancies by 0.12 eV on average."}, "notes": ["Within one search, any second potential only recalculates the energies, with no atom moved, and its figures aren't given here.", "The remaining notes are on the crystal's structure and ground state.", "The gap in r²SCAN is typically 20 to 30% too narrow, by our tests."], "structure": {"cell": {"a": 11.647, "b": 3.164, "c": 5.477, "beta": 118.05}, "sites": [["Ga", "2a", 0, 0, 0], ["Ga", "2a", 0.2487, 0, 0.5817], ["Ga", "2a", 0.498, 0, 0.4964], ["Al", "2a", 0.7482, 0, 0.0808], ["N", "2a", 0.1908, 0, 0.1837], ["N", "2a", 0.4379, 0, 0.7712], ["N", "2a", 0.6879, 0, 0.6937], ["N", "2a", 0.9332, 0, 0.2651]], "relaxed_in": "r²SCAN", "starting_structure": "an ordered model of a disordered alloy, made by putting other elements into a structure from the Materials Project or the Crystallography Open Database and relaxing it with the learned potential PET-OMat"}, "values": {"barrier_eV": null}, "ground_state": {"method": "r²SCAN", "program": "dft", "energy_above_hull_meV_per_atom": 4, "magnetic_order": "none"}, "notes_on_the_results": {"notes": ["No barrier is given, since in the learned potential PET-MAD an atom of Ga leaves its own site and fills the vacancy, which is then no longer one of Al.", "The search ran in the learned potential PET-MAD, in a supercell of 72 atoms that repeats every 9.5 Å, with the crystal's lattice held. The vacancy and its saddles were then relaxed again in a cell of 288 atoms (14.0 Å), whose energies are given. The potential has no notion of charge.", "Energies are counted from the vacancy's lowest form. The hops are one of 3.16 Å along b, with its saddle at 1.43 eV (1.19 in the smaller cell); one of 5.48 Å along c, at 9.37 eV; one of 6.03 Å along ⟨112⟩, at 10.20 eV; one of 6.03 Å along ⟨110⟩, at 10.32 eV.", "As the potential relaxes them, without DFT, the hops that it followed to a saddle cross the crystal along b at 1.43 eV, which fails a check and may be far off. That figure doesn't count as a value. Every barrier, place, length and energy here, but the perfect crystal's, comes from structures that the learned potential relaxed and DFT didn't."]}, "run_times": {"this_property": ["The learned potential PET-MAD, relaxations and nudged elastic bands for a vacancy's hops (71 atoms, at least 4 paths, minima and saddles relaxed again with 287 atoms): 28 min on 16 vCPUs (AMD EPYC)."]}}